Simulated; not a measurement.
{"formula": "RbTlS", "space_group": "P3m1", "property": "orbital make-up of the electronic states", "method": {"name": "r²SCAN+rVV10, with Löwdin's projections of the states", "program": "our DFT code", "known_error": "In our tests on 61 crystals, our DFT code and VASP agreed within 0.05 eV on a centre and 1 point on a share nine times in ten, but another choice of orbitals often changes a share by 10 to 60% of itself, and typically moves a centre by 0.1 eV, or by 0.3 for an early metal's d and 0.7 for a metal's p."}, "notes": ["Our DFT code projects the states on free atoms' orbitals, made orthogonal by Löwdin's method, and our own script averages over energy, so counts and shares are approximate.", "A shell's centre is the mean energy of the middle 80% of its filled states, over all its element's atoms, and its marks are the means around their 10% and 90% points. Its count includes its share of the bonds, so a formally empty shell has one too.", "Energies are from the valence-band top, and states are counted down to −17 eV. A shell may have gaps between its marks, so its centre is a mean and needn't be a level. Weight in a distant band can pull a mark far out, and the centre too.", "The shares of the highest filled and the lowest empty state are means over any states that are degenerate with them. Those within 0.3 eV can differ, since a flatter band nearby can outweigh that state.", "These states are calculated without spin–orbit coupling, which would split Rb 4p and Tl 6p.", "The remaining notes are on the crystal's structure and ground state.", "The gap in r²SCAN+rVV10 is typically 20 to 30% too narrow, by our tests."], "caution": "Some of these results are doubtful; see the notes after them.", "structure": {"cell": {"a": 4.273, "c": 6.312}, "sites": [["Rb", "1a", 0, 0, 0], ["Tl", "1b", "1/3", "2/3", 0.4557], ["S", "1c", "2/3", "1/3", 0.6819]], "relaxed_in": "r²SCAN+rVV10", "starting_structure": "a calculated one, made by putting other elements into a structure from the Materials Project or the Crystallography Open Database and relaxing it with the learned potential PET-OMat"}, "values": {"filled_shells": {"Rb 4p": {"electrons_per_atom": 6.0, "centre_eV": -10.98, "lower_mark_eV": -11.4, "upper_mark_eV": -10.6}, "Tl 6s": {"electrons_per_atom": 1.7, "centre_eV": -4.53, "lower_mark_eV": -5.9, "upper_mark_eV": -0.5}, "Tl 6p": {"electrons_per_atom": 1.3, "centre_eV": null, "lower_mark_eV": null, "upper_mark_eV": -0.4}, "S 3p": {"electrons_per_atom": 4.9, "centre_eV": -1.38, "lower_mark_eV": -3.9, "upper_mark_eV": -0.4}}, "shares_within_0.3_eV_of_the_valence_band_top_percent": {"S 3p": 66, "Tl 6s": 14, "Tl 6p": 12, "the rest": 7}, "shares_within_0.3_eV_of_the_conduction_band_bottom_percent": {"Tl 6p": 47, "S 3p": 9, "Tl 6s": 4, "the rest": 40}, "shares_of_the_highest_filled_state_percent": {"S 3p": 72, "Tl 6s": 18, "Tl 6p": 4, "the rest": 6}, "shares_of_the_lowest_empty_state_percent": {"Tl 6p": 49, "S 3p": 5, "Tl 6s": 2, "the rest": 44}}, "ground_state": {"method": "r²SCAN+rVV10", "program": "our DFT code", "energy_above_hull_meV_per_atom": 45, "magnetic_order": "none"}, "notes_on_the_results": {"notes": ["Part of Tl 6p lies far down, among the s bands, which pull its lower mark down to −11.5 eV, and can pull its centre too, which comes out at −2.59 eV, so neither is given as a value.", "The highest energy at which Rb 4p holds most of the states is −10.76 eV, and the next band begins 0.05 eV above that.", "The rest of the states lies in shells that aren't named, such as most elements' outer s, or in no orbital, as between the atoms. At the conduction-band bottom it is so large that the named shells are a poor description. Most metals' empty p shells aren't projected on, so their neighbours' counts and shares take in part of that weight.", "The remaining notes are on the crystal's structure and ground state.", "The crystal lies 45 meV per atom above another structure of this formula, one from OQMD in space group Pnma."]}, "run_times": {"this_property": ["Our DFT code, r²SCAN+rVV10 single point with density of states (3 atoms, 196 k-points, 2,025-point k-mesh for the density of states): 22 s on 4 vCPUs (Intel Xeon)."]}}